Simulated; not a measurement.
{"formula": "Ag4SF3", "space_group": "P2/c", "property": "orbital make-up of the electronic states", "method": {"name": "r²SCAN, with Löwdin's projections of the states", "program": "our DFT code", "known_error": "In our tests on 61 crystals, our DFT code and VASP agreed within 0.05 eV on a centre and 1 point on a share nine times in ten, but another choice of orbitals often changes a share by 10 to 60% of itself, and typically moves a centre by 0.1 eV, or by 0.3 for an early metal's d and 0.7 for a metal's p."}, "notes": ["Our DFT code projects the states on free atoms' orbitals, made orthogonal by Löwdin's method, and our own script averages over energy, so counts and shares are approximate.", "A shell's centre is the mean energy of the middle 80% of its filled states, over all its element's atoms, and its marks are the means around their 10% and 90% points. Its count includes its share of the bonds, so a formally empty shell has one too.", "What a shell has below the lowest energy that is counted, as in the 2s bands of N, O and F, is left out, so its count can be short.", "Energies are from the Fermi level, and states are counted down to −12 eV. A shell may have gaps between its marks, so its centre is a mean and needn't be a level. Weight in a distant band can pull a mark far out, and the centre too.", "Densities of states are of both spins, and are converged to about 5%, except beside narrow peaks and in dips. Those at the Fermi level are averaged over about 0.1 eV, so beside a steep edge they take in its tail.", "The rest of the states lies in shells that aren't named, such as most elements' outer s, or in no orbital, as between the atoms. Most metals' empty p shells aren't projected on, so their neighbours' counts and shares take in part of that weight."], "structure": {"cell": {"a": 5.493, "b": 7.523, "c": 6.315, "beta": 110.99}, "sites": [["Ag", "4g", 0.2251, 0.128, 0.4841], ["Ag", "4g", 0.2799, 0.3627, 1.0099], ["S", "2e", 0, 0.388, 0.25], ["F", "2e", 0, 0.8686, 0.25], ["F", "2f", 0.5, 0.0818, 0.25], ["F", "2f", 0.5, 0.6555, 0.25]], "relaxed_in": "r²SCAN", "starting_structure": "a calculated one from the Alexandria database"}, "values": {"filled_shells": {"Ag 4d": {"electrons_per_atom": 9.8, "centre_eV": -2.79, "lower_mark_eV": -4.9, "upper_mark_eV": -1.4}, "S 3p": {"electrons_per_atom": 4.7, "centre_eV": -3.43, "lower_mark_eV": -5.7, "upper_mark_eV": -0.3}, "F 2p": {"electrons_per_atom": 5.7, "centre_eV": -4.4, "lower_mark_eV": -5.6, "upper_mark_eV": -1.7}}, "states_at_the_fermi_level_per_eV_per_atom": 0.45, "mean_states_per_eV_per_atom_in_ranges_from_the_fermi_level": {"−1.5 to 0 eV": 0.57, "−0.3 to 0 eV": 0.43, "0 to 0.3 eV": 0.39, "0 to 1.5 eV": 0.093}, "shares_at_the_fermi_level_percent": {"S 3p": 42, "Ag 4d": 41, "F 2p": 10, "the rest": 6}, "states_at_the_fermi_level_per_eV_per_atom_of_its_element": {"Ag 4d": 0.37, "S 3p": 1.52, "F 2p": 0.12}}, "ground_state": {"method": "r²SCAN", "program": "our DFT code", "energy_above_hull_meV_per_atom": 39, "magnetic_order": "none"}, "notes_on_the_results": {"notes": ["Within 1.5 eV of the Fermi level the density of states, per eV and atom and averaged over about 0.1 eV, is highest (0.78) at −1.25 eV. Within 1.5 eV of the Fermi level it is lowest (0.001) at +0.55 eV."]}, "run_times": {"this_property": ["Our DFT code, r²SCAN single point with density of states (16 atoms, 210 k-points, 1,287-point k-mesh for the density of states): 42 s on 16 vCPUs (AMD EPYC)."]}}